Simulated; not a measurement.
{"formula": "BaCa2Au9", "space_group": "R-3m", "property": "optical response and colour of a metal", "method": {"name": "r²SCAN", "program": "dft", "known_error": "In our tests on 21 metals, its reflectance near 633 nm missed the measured one by 4 percentage points in the median, but by 19 to 28 in copper, TiN and AuAl₂, and in an earlier test by 38 in VN."}, "notes": ["The spectrum is that of independent particles, without local fields or spin–orbit coupling. The free electrons' damping isn't calculated, but taken as 0.1 eV. The transitions between bands are smeared by 0.1 eV, and their lifetimes, which would smooth peaks and dips, are left out.", "A reflectance is a flat surface's at normal incidence, and the colour is that of its mirror reflection in daylight. They and ε are means over polarisations. The film is free-standing and has that mean ε, and the sunlight is AM1.5G. The sphere is far smaller than the wavelength, and a value for a range is a mean over photon energy.", "r²SCAN puts the filled d bands of Au too high, so any transitions from them begin too low, in a true metal by some tenths of an eV.", "The lowest plasmon is taken as the first energy at which ε₁ rises through zero with an ε₂ under 2, or under 5 if that zero is sharp."], "structure": {"cell": {"a": 5.707, "c": 27.666}, "sites": [["Ba", "3a", 0, 0, 0], ["Ca", "6c", 0, 0, 0.1443], ["Au", "3b", 0, 0, 0.5], ["Au", "6c", 0, 0, 0.3329], ["Au", "18h", 0.1646, 0.8354, 0.2471]], "relaxed_in": "r²SCAN", "starting_structure": "a calculated one from the Alexandria database"}, "values": {"unscreened_plasma_energy_of_free_electrons_eV": 3.95, "least_unscreened_plasma_energy_over_polarisations_eV": 3.74, "polarisation_of_plasmon_and_onset": "along c", "lowest_plasmon_eV": null, "interband_onset_eV": null, "reflectance_percent": {"450 nm": 49, "550 nm": 57, "633 nm": 72, "650 nm": 73}, "permittivity_at_633_nm": {"ε1": -11, "ε2": 8.5}, "interband_ε2": {"0.5 eV": 107, "0.75 eV": 66, "1 eV": 39, "1.25 eV": 27, "1.5 eV": 17, "2 eV": 7.8, "3 eV": 6.3, "5 eV": 5.3}, "plasmonic_quality_−ε1/ε2_at_633_nm": 1.3, "colour_CIELAB": {"L*": 81, "a*": 8, "b*": 10, "C*": 13}, "sunlight_absorbed_by_an_opaque_piece_percent": 32, "daylight_through_a_10_nm_film_percent": 45, "width_of_hyperbolic_range_eV": 0.0, "absorption_of_a_small_sphere_in_water_um2_per_um3": {"400 to 700 nm": 32, "700 to 1350 nm": 3.9}, "mean_interband_ε2_from_800_to_2500_nm": 47}, "ground_state": {"method": "r²SCAN", "program": "dft", "energy_above_hull_meV_per_atom": 39, "magnetic_order": "none"}, "notes_on_the_results": {"notes": ["The free electrons' plasma energy is 3.95 eV (3.7 across c and 4.3 along c). The plasmon is given for light polarised along c, where the crystal conducts best. That polarisation's ε₁ first rises through zero at 5.23 eV, but with an ε₂ of 4.0 that is too damped to count as a plasmon. With such a loss a zero counts only if its width is under a fifth of its energy, and this one's width is more than that energy. That polarisation has no plasmon up to 22 eV.", "For light polarised along c, the ε₂ of the transitions between bands is already over 1 at 0.3 eV, the lowest energy that is looked at, so no onset is given.", "At 633 nm, depending on the polarisation, it reflects 70% across c and 77% along c, a contrast of 8 points by the unrounded values.", "The absorption of a small sphere of it in water has no strong, clear peak between 0.5 and 5 eV, but rises to 69 μm² per μm³ by 5 eV. The sphere's plasmon needs ε₁ near −3.5 and a small ε₂.", "From 3.60 eV to 5.06 eV, ε₁ is negative for one polarisation and positive for another, and that is the widest of several such stretches. But to count as hyperbolic it has to be larger in size than ε₂ in both, and no such range is 0.05 eV wide. Within that stretch it comes nearest at 3.88 eV, where ε is 1.4 + 5.5i across c and −1.2 + 4.6i along c."]}, "run_times": {"this_property": ["r²SCAN single point with independent-particle optics (12 atoms, 256 k-points, 191 bands, k·p interpolation between the k-points): 4.8 min on 4 vCPUs (Intel Xeon)."]}}